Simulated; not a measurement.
{"formula": "CoPd5P", "space_group": "P4/mmm", "property": "band gap", "method": {"name": "HSE06, without phonons or spin–orbit coupling", "program": "dft", "known_error": "In our tests HSE06 closed several narrow gaps, of up to 0.3 eV, and an optical one of 0.75 eV. A zero can also be false where the real crystal has a lower symmetry."}, "notes": ["The run keeps the crystal's symmetry, so it could miss a gap that needs orbitals or charges to order.", "The remaining notes are on the crystal's structure and ground state.", "r²SCAN puts the magnetic metals Cr, Fe and Co too low in energy beside many of their compounds, so one that has been made can seem unstable, most of all where that element is among its competing phases.", "r²SCAN can give a metal moments that are too large, or that the real one lacks, and can choose the wrong order."], "caution": "The crystal's structure or ground state is in some doubt; see the notes after the results.", "values": {"band_gap_eV": 0.0}, "structure": {"cell": {"a": 3.883, "c": 6.789}, "sites": [["Co", "1a", 0, 0, 0], ["Pd", "1c", 0.5, 0.5, 0], ["Pd", "4i", 0, 0.5, 0.2905], ["P", "1d", 0.5, 0.5, 0.5]], "relaxed_in": "r²SCAN", "starting_structure": "a calculated one from the Alexandria database"}, "ground_state": {"method": "r²SCAN", "program": "dft", "energy_above_hull_meV_per_atom": 16, "band_gap_eV": 0.0, "magnetic_order": "ferromagnetic", "kind_of_order_is_decided_in_this_method": false}, "notes_on_the_results": {"notes": ["Neither spin has a gap at the Fermi level in HSE06.", "The remaining notes are on the crystal's structure and ground state.", "The magnetic order is undecided, since the lowest states are too close to rank with confidence."]}, "run_times": {"this_property": ["HSE06 single point with band energies (7 atoms, 144 k-points, bands at 7 k-points, spin-polarised): 31 s on 16 vCPUs (AMD EPYC).", "HSE06 single point (7 atoms, 144 k-points, spin-polarised): 21 s on 16 vCPUs (AMD EPYC).", "Together these used 14 vCPU-minutes."]}}